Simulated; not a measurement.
{"property": "adsorption energy", "adsorbate": "RuCpEt(CO)2", "adsorbate_name": "dicarbonyl(cyclopentadienyl)(ethyl)ruthenium", "adsorbate_formula": "C9H10O2Ru", "surface": "bare Cu(111)", "series": ["Adsorption of compounds of Ru on bare Cu(111), changing the ligands", "Adsorption of RuCpEt(CO)2 on the close-packed faces of bare metals, changing the metal", "Adsorption of RuCpEt(CO)2 on the metals, nitrides and oxides that meet in selective deposition, changing the surface"], "definition": "The energy of the slab with one adsorbate, less those of the relaxed clean slab and the free adsorbate, so that a negative one means binding. It has no zero-point, thermal or spin–orbit term.", "method": "Plane-wave PAW DFT, with a dipole correction and Gaussian smearing of 0.2 eV, extrapolated to none. r²SCAN+rVV10 relaxed the slabs at a cutoff of 570 eV with a shifted 2×2 mesh, and their energies are single points with a shifted 4×4 mesh. rev-vdW-DF2 and vdW-DF2 each relaxed the lowest structure and its references again, with no search of its own (so a looser form may be lower in it) and with the slab scaled to its own lattice, at 510 eV (570 for vdW-DF2). The free adsorbate is in a box, at Γ with 0.01 eV of smearing, relaxed from a conformer that the learned potential OrbMol chose. The DFT code's cutoffs are the middle of a smooth edge, and its single points have its search for lower electronic states. The slab's runs have no spin, and that with the adsorbate was tested for a magnetic state.", "slab": "The slab was cut from the bulk crystal, with 4 atomic layers. The lowest 2 are held at the bulk's places. Its cell has 64 Cu, and one adsorbate on one side, which is 1.14 per nm².", "search": "The learned potential PET-MAD with D3 and another learned potential proposed poses from 240 starts and 48 further moves. DFT took a few steps in 14 trials, and went on to relax 5. The search was for the whole molecule, and didn't look for its reactions, whose products may lie much lower. A further search with PET-MAD, from 80 more starts, let the molecule's ligands slip on its metal, and DFT's trials include its best whole poses. Starts were put in contact, so a barrier may lie between the gas and a structure here.", "known_errors": "Against 16 measured energies of NH₃ and small organic molecules on Cu, Ag, Au and Pt, r²SCAN+rVV10 failed our check. It missed them by 0.22 eV on average (31% of their mean), always binding too strongly, and changes between like cases by 0.22 eV (42%). The other methods' errors in the energies were 11% in rev-vdW-DF2, 34% in vdW-DF2 and 55% in RPBE (4 cases). None of those adsorbates had Ru. Against the RPA on its own structures, on Cu, Ru, Mo and TiN, r²SCAN+rVV10 bound molecules more strongly by 0.42 eV on average (44%, in 38 cases), and atoms and radicals by 0.45 eV (12%, in 17). rev-vdW-DF2 did so by 21% and 13%. In 70 random cases, two searches that were at least as thorough as this one differed by over 0.05 eV in five (by up to 1.2 eV, or about 50%), and in a sixth only one of them found a minimum with the molecule whole. So a lower structure is missed in a few per cent or more. In 25 cases, 1.3 to 2 times the area moved the energy by 0.02 eV on average (1%), and 0.19 at most. On ten metallic faces two more held layers moved CO's and O's energies by 0.06 eV on average (2%), and by 0.13 at most.", "adsorption_energy_eV": {"r²SCAN+rVV10": -0.87, "rev-vdW-DF2": -0.47, "vdW-DF2": -0.51}, "agreement": "The 3 functionals agree on the sign. They span 0.40 eV, or 46% of r²SCAN+rVV10's value.", "log10_of_the_desorption_rate_per_s": {"about": "Only an estimate, which takes the binding energy for the barrier. Its prefactor of 1e16 per second is assumed, and could be off by two or three powers of ten. Each 0.1 eV of error in the energy is about another, and r²SCAN+rVV10 mostly binds too strongly, so the true rate is probably higher, and may lie outside the range. A reaction may come first.", "150 °C": {"r²SCAN+rVV10": 6, "range_over_the_functionals": [6, 10]}, "300 °C": {"r²SCAN+rVV10": 8, "range_over_the_functionals": [8, 12]}}, "in_r²SCAN+rVV10": {"geometry": {"about": "A bond here is a distance within 0.4 Å of the sum of two covalent radii, or 0.3 Å with H.", "binding": "2 of its C are each bonded to 1 Cu of the surface; its Ru is bonded to 1 Cu of the surface.", "bonds_to_the_surface": {"adsorbate C (which had bonds to 1 O and 1 Ru) to surface Cu": {"ang": [2.0, 2.0], "bond_index_ICOBI": [0.32, 0.32]}, "adsorbate Ru (which had bonds to 8 C) to surface Cu": {"ang": [3.01], "bond_index_ICOBI": [0.09]}}, "height_of_its_lowest_C_over_the_outermost_Cu_ang": 2.1, "its_most_changed_bonds_free_and_adsorbed_ang": {"Ru–C": [[1.847, 1.976], [1.847, 1.974], [2.298, 2.186], [2.291, 2.185]], "C–O": [[1.152, 1.175], [1.152, 1.175]], "C–C": [[1.416, 1.436], [1.433, 1.42], [1.434, 1.422], [1.519, 1.511]]}, "largest_move_in_the_slab_but_for_H_ang": {"Cu": 0.16}, "shortest_distance_to_its_periodic_images_ang": 3.94}, "parts_of_the_energy_eV": {"straining_the_slab": 0.12, "straining_the_adsorbate": 1.79, "between_its_periodic_images_without_the_slab": -0.03, "joining_the_two_in_those_shapes": -2.75}, "rVV10's_term_within_the_whole_eV": -0.92, "bader_charges_e": {"net_on_the_adsorbate's_atoms": -0.26, "at_its_closest_bonds_before_and_after": {"adsorbate C (which had bonds to 1 O and 1 Ru)": [0.98, 0.81], "adsorbate Ru (which had bonds to 8 C)": [0.85, 0.74], "surface Cu": [-0.03, 0.08]}}, "dipole_of_the_free_adsorbate_debye": 3.34, "work_function_clean_and_covered_eV": [4.93, 3.57], "d_band_centre_of_the_clean_site_from_the_fermi_level_eV": {"Cu": -2.6}, "other_relaxed_structures": [{"binding": "Its H is near enough to the surface's Cu for a long or partial bond.", "closest_bonds": ["adsorbate H (which had bonds to 1 C) to surface Cu, 1.99 Å"], "energy_from_the_same_zero_eV": -0.86}, {"binding": "2 of its C are each bonded to 1 Cu of the surface; its Ru is bonded to 1 Cu of the surface.", "closest_bonds": ["adsorbate C (which had bonds to 1 O and 1 Ru) to surface Cu, 1.95 Å", "adsorbate C (which had bonds to 1 O and 1 Ru) to surface Cu, 1.98 Å"], "energy_from_the_same_zero_eV": -0.82}], "structure": {"about": "In Å, from the slab's nearest atom, with z along the outward normal.", "cell_ang": [[10.07, 0.0, 0.0], [-5.035, 8.721, 0.0], [0.0, 0.0, 27.0]], "adsorbate": ["Ru 1.21 0.75 2.48", "C 3.35 0.83 3.32", "C 3.26 -0.44 2.69", "C 2.20 -1.16 3.29", "C 1.64 -0.35 4.32", "C 2.36 0.89 4.34", "H 4.05 1.61 3.06", "H 3.93 -0.81 1.92", "H 1.86 -2.15 3.00", "H 0.83 -0.63 4.97", "H 2.19 1.71 5.01", "C -1.55 2.37 2.93", "C -0.40 1.70 3.65", "H -2.26 2.79 3.65", "H -2.12 1.68 2.30", "H -1.22 3.21 2.30", "H -0.78 0.90 4.28", "H 0.12 2.43 4.27", "C 1.34 2.65 1.95", "O 1.55 3.70 2.45", "C -0.39 -0.28 1.94", "O -1.20 -0.96 2.44"], "nearest_atoms_of_the_slab": ["Cu 0.00 0.00 0.00", "Cu 1.27 2.19 0.00", "Cu 3.79 -2.19 -0.20", "Cu 5.05 0.01 -0.20", "Cu 2.53 0.00 -0.12", "Cu -1.28 2.20 -0.17", "Cu 2.53 4.38 -0.18", "Cu -1.26 -2.19 -0.18", "Cu -0.01 4.38 -0.19", "Cu -3.78 2.19 -0.17", "Cu -2.53 0.01 -0.19", "Cu -2.52 4.38 -0.17", "Cu 1.27 -2.19 -0.18", "Cu 3.80 2.19 -0.18", "Cu 6.29 -2.17 -0.18"]}}, "as_the_other_functionals_relaxed_it": {"rev-vdW-DF2": {"lattice_longer_by_percent": 1.3, "bond_from_its_C_to_Cu_ang": 2.04}, "vdW-DF2": {"lattice_longer_by_percent": 5.4, "binding": "No atom of it is within bonding distance of the surface, and it has no ordinary hydrogen bond.", "distance_from_its_O_to_Cu_ang": 3.19}}, "orbital_levels_from_the_vacuum_eV": {"about": "An empty level within 1.2 eV of the vacuum is left out.", "r²SCAN+rVV10": {"free_adsorbate": {"highest_filled": -5.7, "lowest_empty": -1.58}}}, "runs_below": "They are those on the slab with its adsorbate, and any that ran out of memory. The references' had like inputs, and are left out with their warnings. The first steps were stopped after six on purpose, which the DFT code can call a failure.", "run_times": ["relaxations with a learned potential, and not DFT (86 atoms): 42 s on one shared H100.", "search for poses with the learned potential PET-MAD-S 1.6.0 and D3, 2 runs (86 atoms): 951 to 2,011 s each on 16 vCPUs (AMD EPYC, Intel Xeon).", "r²SCAN+rVV10 first steps from several poses in the DFT code, 4 runs (86 atoms): 429 to 1,704 s each on 8 vCPUs (AMD EPYC, Intel Xeon).", "r²SCAN+rVV10 relaxation, 6 runs (86 atoms): 519 to 1,005 s each on 8 vCPUs (AMD EPYC).", "r²SCAN+rVV10 single point (86 atoms): 1,449 s on 32 vCPUs (Intel Xeon).", "r²SCAN+rVV10 single point, 2 runs (86 atoms): 466 to 639 s each on 16 vCPUs (AMD EPYC, Intel Xeon).", "rev-vdW-DF2 relaxation (86 atoms): 2,018 s on 8 vCPUs (Intel Xeon).", "rev-vdW-DF2 single point (86 atoms): 177 s on 16 vCPUs (Intel Xeon).", "vdW-DF2 relaxation (86 atoms): 1,115 s on 8 vCPUs (AMD EPYC).", "vdW-DF2 single point (86 atoms): 242 s on 16 vCPUs (Intel Xeon)."]}